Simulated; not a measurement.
{"formula": "EuNi2P2", "space_group": "I4/mmm", "property": "orbital make-up of the electronic states", "method": {"name": "r²SCAN, with Löwdin's projections of the states", "program": "our DFT code", "known_error": "In our tests on 61 crystals, our DFT code and VASP agreed within 0.05 eV on a centre and 1 point on a share nine times in ten, but another choice of orbitals often changes a share by 10 to 60% of itself, and typically moves a centre by 0.1 eV, or by 0.3 for an early metal's d and 0.7 for a metal's p."}, "notes": ["Our DFT code projects the states on free atoms' orbitals, made orthogonal by Löwdin's method, and our own script averages over energy, so counts and shares are approximate.", "A shell's centre is the mean energy of the middle 80% of its filled states, over all its element's atoms, and its marks are the means around their 10% and 90% points. Its count includes its share of the bonds, so a formally empty shell has one too.", "Energies are from the Fermi level, and states are counted down to −12 eV, or −17 for Eu 5d and P 3p. A shell may have gaps between its marks, so its centre is a mean and needn't be a level. Weight in a distant band can pull a mark far out, and the centre too.", "Densities of states are of both spins, and are converged to about 5%, except beside narrow peaks and in dips. Those at the Fermi level are averaged over about 0.1 eV, so beside a steep edge they take in its tail.", "The rest of the states lies in shells that aren't named, such as most elements' outer s, or in no orbital, as between the atoms. Most metals' empty p shells aren't projected on, so their neighbours' counts and shares take in part of that weight.", "The d shell of Eu is wide enough to take in part of the neighbours' states, so its weight in the filled states and at the Fermi level can be too high.", "These states are calculated without spin–orbit coupling, which would split Eu 4f.", "The remaining notes are on the crystal's structure and ground state.", "r²SCAN puts Eu's filled 4f levels too high, which narrows the gap of a compound of divalent Eu or closes it, and its volume can be 5% too small.", "r²SCAN can choose the wrong magnetic order in a metal."], "values": {"filled_shells": {"Eu 5d": {"electrons_per_atom": 2.2, "centre_eV": null, "lower_mark_eV": null, "upper_mark_eV": -0.5}, "Eu 4f": {"electrons_per_atom": 6.7, "centre_eV": -0.44, "lower_mark_eV": -0.7, "upper_mark_eV": -0.2}, "Ni 3d": {"electrons_per_atom": 8.9, "centre_eV": -2.26, "lower_mark_eV": -4.3, "upper_mark_eV": -0.7}, "P 3p": {"electrons_per_atom": 3.6, "centre_eV": -4.7, "lower_mark_eV": -6.8, "upper_mark_eV": -1.6}}, "states_at_the_fermi_level_per_eV_per_atom": 0.62, "mean_states_per_eV_per_atom_in_ranges_from_the_fermi_level": {"−1.5 to 0 eV": 1.6, "−0.3 to 0 eV": 1.15, "0 to 0.3 eV": 0.45, "0 to 1.5 eV": 0.36}, "shares_at_the_fermi_level_percent": {"Eu 4f": 38, "Ni 3d": 33, "P 3p": 14, "Eu 5d": 10, "the rest": 5}, "states_at_the_fermi_level_per_eV_per_atom_of_its_element": {"Eu 5d": 0.31, "Eu 4f": 1.19, "Ni 3d": 0.51, "P 3p": 0.21}}, "structure": {"cell": {"a": 3.928, "c": 9.483}, "sites": [["Eu", "2a", 0, 0, 0], ["Ni", "4d", 0, 0.5, 0.25], ["P", "4e", 0, 0, 0.3717]], "relaxed_in": "r²SCAN", "starting_structure": "a measured one from the Crystallography Open Database"}, "ground_state": {"method": "r²SCAN", "program": "our DFT code", "energy_above_hull_meV_per_atom": 0, "magnetic_order": "antiferromagnetic"}, "notes_on_the_results": {"notes": ["Part of Eu 5d lies far down, among the s bands, which pull its lower mark down to −11.9 eV, and can pull its centre too, which comes out at −4.26 eV, so neither is given as a value.", "Within 1.5 eV of the Fermi level the density of states, per eV and atom and averaged over about 0.1 eV, is highest (4.50) at −0.50 eV. It stays above half of that from −0.68 to −0.28 eV. Within 1.5 eV of the Fermi level it is lowest (0.25) at +0.80 eV."]}, "run_times": {"this_property": ["Our DFT code, r²SCAN single point with density of states (10 atoms, 324 k-points, 2,023-point k-mesh for the density of states, spin-polarised): 31 s on 16 vCPUs (AMD EPYC)."]}}